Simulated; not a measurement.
{"formula": "AuCl3", "space_group": "P2_1/c", "property": "relaxed structure and ground state", "method": {"name": "B3LYP", "program": "dft", "in_general": "The crystal is relaxed with density functional theory in a plane-wave PAW code, using B3LYP, a hybrid functional that was fitted to molecules, with a fifth of exact exchange, with spin. DFT starts from a learned potential's guess (PET-MAD or PET-OMat) where that lies near the starting structure, and from the starting structure too where the guess goes far. A few collinear magnetic orders are tried wherever a moment survives, and the relaxation keeps the starting symmetry unless such an order lowers it. All this is at 0 K, for perfectly ordered crystals, without zero-point energy, spin–orbit coupling, a Hubbard U or long-range dispersion forces. Here r²SCAN relaxes each crystal first and searches its magnetic orders. B3LYP then relaxes it again on a coarser k-mesh, and its energy is corrected to the usual mesh by the change that r²SCAN shows between the two. In HSE06, where we tested it, that leaves an error of about 2 meV per atom in an insulator, and up to 20 in a metal. Where both functionals give a crystal no moments and a gap of over 0.15 eV, and r²SCAN shows that the coarser mesh displaces its structure, that is corrected in the same way."}, "caution": "Some of these results are doubtful; see the notes after them.", "structure": {"cell": {"a": 11.223, "b": 12.512, "c": 7.19, "beta": 114.03}, "sites": [["Au", "4e", 0.04, 0.0797, 0.2188], ["Cl", "4e", 0.0774, 0.6585, 0.1244], ["Cl", "4e", 0.1527, -0.0065, 0.0421], ["Cl", "4e", 0.2292, 0.1442, 0.4589]], "relaxed_in": "B3LYP", "starting_structure": "a measured one from the Crystallography Open Database", "before_relaxation": {"space_group": "P2_1/c", "cell": {"a": 6.57, "b": 11.04, "c": 6.44, "beta": 113.3}, "sites": [["Au", "4e", 0.0415, 0.0868, 0.2337], ["Cl", "4e", 0.18, 0.662, 0.105], ["Cl", "4e", 0.258, 0.003, 0.059], ["Cl", "4e", 0.335, 0.169, 0.509]]}}, "values": {"volume_Å3_per_atom": 57.64, "density_g_per_cm3": 2.18, "formation_energy_eV_per_atom": -0.336, "band_gap_eV": 3.13, "least_direct_gap_eV": 3.13, "magnetic_order": "none"}, "measured": ["The calculation began from the structure of COD 2310075 (Clark et al., Acta Crystallographica, 1958, doi:10.1107/S0365110X58000694)."], "notes_on_the_results": {"notes": ["Relaxed AuCl₃: space group P2_1/c, 16 atoms in the primitive cell, 57.64 Å³ per atom, 2.18 g/cm³", "Neighbours: Au has 4 Cl at 2.27 to 2.39 Å [AuCl₄ square, angles 85 to 92°]. Cl1 has 1 Au at 2.28 Å. Cl2 has 2 Au at 2.38 and 2.39 Å (95° apart). Cl3 has 1 Au at 2.27 Å. The shortest Au–Au distance is 3.52 Å.", "The strongest bonds, judged by their lengths, form separate Au₂Cl₆ groups, and the shortest contact between those is Au–Cl at 3.99 Å.", "DFT ends in this structure both from the starting structure and from a learned potential's guess. Those two relaxations were in r²SCAN, from whose result B3LYP went on.", "Formation energy: −0.336 eV per atom, from fcc Au (space group Fm-3m) and Cl₂ molecules.", "Magnetism: no moments.", "r²SCAN had relaxed the crystal to 28.00 Å³ per atom.", "Band gap (B3LYP): 3.13 eV, direct, at Γ. The valence bands are as high at the zone-boundary point k = (0.5, 0, 0), to within 0.01 eV. The conduction bands are as low at a point near k = (0.33, 0, −0.33), to within 0.01 eV. On this structure r²SCAN's gap is 1.77 eV, and direct. Here k is in the reciprocal axes of the conventional cell."], "on_the_method": {"caveats": ["Its layers, chains or molecules are all but unbound in this functional, so its volume probably depends on where the relaxation stopped."]}}, "run_times": {"this_calculation": ["r²SCAN single point, 3 runs (16 atoms): from 10 s (6 k-points) to 17 s (24 k-points, spin-polarised) on 4 vCPUs (AMD EPYC), summing to 43 s.", "r²SCAN single point (16 atoms, 48 k-points): 8 s on 16 vCPUs (AMD EPYC).", "r²SCAN relaxation, 4 runs (16 atoms): from 5 s (18 k-points, 4 steps) to 41 s (90 k-points, 2 steps) on 16 vCPUs, summing to 67 s.", "B3LYP relaxation, 2 runs (16 atoms): 23 s (6 k-points, 2 steps) and 3.8 min (12 k-points, 22 steps) on 16 vCPUs (AMD EPYC).", "r²SCAN single point with band energies, 2 runs (16 atoms, 12 k-points): 9 s (bands at 32 k-points) and 15 s (bands at 56 k-points) on 16 vCPUs (AMD EPYC).", "B3LYP single point with band energies (16 atoms, 6 k-points, bands at 2 k-points): 20 s on 32 vCPUs (AMD EPYC).", "Together these used 1.8 vCPU-hours."]}}